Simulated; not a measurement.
{"formula": "Rb3NaAg2As2", "space_group": "Pm", "property": "band gap", "method": {"name": "HSE06, without phonons or spin–orbit coupling, but for the values that name the coupling", "program": "dft", "known_error": "In our tests on 80 compounds of Cu or Ag, HSE06 missed the measured gap by 0.35 eV on average, and was usually too narrow."}, "notes": ["Coordinates of k are in the reciprocal axes of the conventional cell."], "structure": {"cell": {"a": 6.417, "b": 5.921, "c": 6.529, "beta": 102.29}, "sites": [["Rb", "1a", 0, 0, 0], ["Rb", "1a", 0.3534, 0, 0.6665], ["Rb", "1b", 0.0827, 0.5, 0.3735], ["Na", "1b", 0.6931, 0.5, 0.6735], ["Ag", "2c", 0.5525, 0.2476, 0.201], ["As", "1a", 0.799, 0, 0.4656], ["As", "1b", 0.3319, 0.5, 0.9261]], "relaxed_in": "r²SCAN+rVV10", "starting_structure": "a calculated one from the Open Quantum Materials Database"}, "values": {"band_gap_eV": 1.46, "gap_type": "indirect", "valence_top_at": "zone-boundary point k = (0.5, 0, −0.5)", "conduction_bottom_at": "Γ", "least_direct_gap_eV": 1.67, "least_direct_gap_at": "Γ", "band_gap_with_spin_orbit_eV": 1.45}, "ground_state": {"method": "r²SCAN+rVV10", "program": "dft", "energy_above_hull_meV_per_atom": 32, "band_gap_eV": 1.19, "magnetic_order": "none"}, "notes_on_the_results": {"notes": ["The gap with spin–orbit coupling is HSE06's, less the 0.01 eV that the coupling takes from the gap in r²SCAN on this structure."]}, "run_times": {"this_property": ["HSE06 single point with band energies (8 atoms, 64 k-points, bands at 1 k-point): 31 s on 16 vCPUs (AMD EPYC).", "r²SCAN single point, 2 runs (8 atoms): 6 s (36 k-points) and 33 s (168 k-points) on 4 vCPUs.", "r²SCAN single point with band energies, 2 runs (8 atoms, 36 k-points): 8 s (bands at 21 k-points) and 16 s (bands at 96 k-points) on 4 vCPUs (AMD EPYC).", "r²SCAN+SOC single point with band energies (8 atoms, 36 k-points, with a search for the band edges over many further k-points): 47 s on 16 vCPUs (Intel Xeon).", "Together these used 25 vCPU-minutes.", "Of these, the runs added for a study of the band edges with spin–orbit coupling (methods run: r²SCAN, r²SCAN+SOC) used 17 vCPU-minutes.", "A calculation may also rest on runs that weren't added for it."]}}